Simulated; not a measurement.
{"formula": "Ca2Pd3ZnGe4", "space_group": "P-4m2", "property": "electric field gradients and quadrupole couplings", "method": {"name": "r²SCAN", "program": "our DFT code", "known_error": "In our tests on 74 crystals, 83 quadrupole couplings of various elements lay typically 10% from the measured ones, and within 25% four times in five, though small ones can be far off."}, "notes": ["The gradients are for atoms at rest. Vzz is the tensor's principal value of largest size. A coupling is the size of eQVzz/h, for the isotope's tabulated quadrupole moment Q (Stone, IAEA, INDC(NDS)-0833, 2021). A site's number counts its element's sites in the structure's order."], "caution": "Some of these results are doubtful; see the notes after them.", "structure": {"cell": {"a": 4.224, "c": 10.531}, "sites": [["Ca", "2g", 0, 0.5, 0.248], ["Pd", "1a", 0, 0, 0], ["Pd", "2g", 0, 0.5, 0.6304], ["Zn", "1b", 0.5, 0.5, 0], ["Ge", "1c", 0.5, 0.5, 0.5], ["Ge", "1d", 0, 0, 0.5], ["Ge", "2g", 0, 0.5, 0.8644]], "relaxed_in": "r²SCAN", "starting_structure": "a calculated one from the Alexandria database"}, "values": {"sites": {"Ca": {"Vzz_1e21_V_per_m2": 1.22, "asymmetry": 0.29, "isotope": "43Ca", "quadrupole_coupling_size_MHz": 1.2, "highest_NQR_line_MHz": 0.255}, "Pd1": {"Vzz_1e21_V_per_m2": null}, "Pd2": {"Vzz_1e21_V_per_m2": -2.57, "asymmetry": 0.22, "isotope": "105Pd", "quadrupole_coupling_size_MHz": 41.0, "highest_NQR_line_MHz": 12.2}, "Zn": {"Vzz_1e21_V_per_m2": -0.7, "asymmetry": 0.0, "Vzz_axis": "along c", "isotope": "67Zn", "quadrupole_coupling_size_MHz": 2.06, "highest_NQR_line_MHz": 0.617}, "Ge1": {"Vzz_1e21_V_per_m2": -7.69, "asymmetry": 0.0, "isotope": "73Ge", "quadrupole_coupling_size_MHz": 36.5, "highest_NQR_line_MHz": 6.08}, "Ge2": {"Vzz_1e21_V_per_m2": -7.77, "asymmetry": 0.0, "isotope": "73Ge", "quadrupole_coupling_size_MHz": 36.8, "highest_NQR_line_MHz": 6.14}, "Ge3": {"Vzz_1e21_V_per_m2": -0.87, "asymmetry": 0.12, "isotope": "73Ge", "quadrupole_coupling_size_MHz": 4.14, "highest_NQR_line_MHz": 0.69}}}, "ground_state": {"method": "r²SCAN", "program": "our DFT code", "energy_above_hull_meV_per_atom": 43, "magnetic_order": "none"}, "notes_on_the_results": {"notes": ["In 10²¹ V/m², Vzz comes out as +0.57 (asymmetry 0.00) at Pd1. That isn't given as a value, since it changes much with the k-points.", "At Zn, a coarser mesh of k-points changes the gradient by 8%.", "The gradient at Pd2 is what is left of large parts that cancel. In our repeats of gradients over 0.3 × 10²¹ V/m² that passed our other checks, our DFT code's and VASP's sizes differed by over a quarter at 3 of 36 sites of Pd and 12 of 55 of Pt.", "At Ca, Pd2, Ge1, Ge2 and Ge3, a coarser mesh of k-points may change the gradient by up to a quarter, or by 0.04 × 10²¹ V/m² where it is small."]}, "run_times": {"this_property": ["Our DFT code, r²SCAN single point with electric field gradients (10 atoms, 2,250 k-points): 40 s on 16 vCPUs (AMD EPYC).", "Our DFT code, r²SCAN single point with electric field gradients (10 atoms, 968 k-points): 46 s on 4 vCPUs (AMD EPYC).", "Together these used 14 vCPU-minutes."]}}